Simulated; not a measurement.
{"material": "amorphous In₂Ti₂O₇ on 4H-SiC", "family": "amorphous insulators on GaN and silicon carbide", "design": {"channel": "4H-SiC", "host": "Ti", "guest": "In", "share": 0.5, "nitrogen": 0}, "what": "one cell of amorphous In₂Ti₂O₇", "formula": "In20Ti20O70", "method": "Quenched from the melt with the learned potential PET-MAD, which also gave the vibrations, and relaxed with its cell in r²SCAN (our DFT code). The gap with vibrations is from one snapshot, so its difference from the gap at rest is noisy. A gap is at Γ. It passes over one filled level for every 20 anions, and up to as many empty ones that are spread over fewer than ten atoms. The optical permittivity is from r²SCAN in VASP.", "check_against_measurements": {"summary": "Barriers for holes were compared with 18 photoemission values from three groups, mostly of simple oxides on GaN. A change of insulator within one group's values was 0.63 eV off, against 1.03 eV for predicting no change, but among the metal oxides alone it was hardly better than predicting no change. Barriers for electrons failed the same check (1.6 eV off, no better than no change), and oxynitrides, the interface's own dipole and the other properties are unchecked.", "properties": {"barrier for holes": {"bar": "missed, with an error in a change of 0.63 eV, where 0.5 was allowed and predicting no change gives 1.03", "least_change_taken_as_resolved": "0.65 eV"}}, "failed": {"barrier for electrons": "an error in a change of 1.63 eV, against a bar of 0.50 and 1.60 for predicting no change"}}, "known_limit": "Against 12 measured cases on GaN and SiC, ten of this method's conduction edges were within about 0.8 eV, as often high as low. MgO's was about 3 eV too low, and that of an oxide of Al and Ti 1.5 eV too high. So a change in the barrier for electrons between insulators was no better than predicting none.", "caveats": ["By our own rule, a cell is partly crystallised if its cations' strongest Bragg peak is over half a perfect crystal's. Glassy ones have 0.15 to 0.4 of it, and some lie between.", "The hybrid's gaps of these glasses can miss those of real films by about 2 eV either way. Silica's is 9.9 eV against a measured 8.9 (Afanas'ev and Stesmans, 2000), and MgO's barriers on GaN are 2.3 eV for holes and 0.1 for electrons, against a measured 1.2 and 2.8 (Supardan and colleagues, 2019)."], "quench_ps": 14.7, "partly_crystallised": false, "density_g_cm3": 4.874, "optical_permittivity_zz": 4.286, "gap_ev": {"r2scan": 3.033, "hse06": 4.072, "dielectric_dependent_pbe0": 4.663, "dielectric_dependent_pbe0_with_vibrations": 4.475}, "cations": {"In": {"anions_around": 5.45, "median_bond_angstrom": 2.155}, "Ti": {"anions_around": 5.3, "median_bond_angstrom": 1.906}}, "largest_force_left_ev_angstrom": 0.037, "structure_from_learned_potential": {"lattice_angstrom": [[11.437, 0.0, 0.0], [0.0, 11.437, 0.0], [0.0, 0.0, 11.437]], "sites_fractional": [["O", 0.4851, 0.2633, 0.1195], ["Ti", 0.7826, 0.1207, 0.4245], ["O", 0.4885, 0.9499, 0.6652], ["O", 0.6026, 0.6396, 0.3206], ["O", 0.0806, 0.4226, 0.9285], ["Ti", 0.9886, 0.9922, 0.5789], ["Ti", 0.5507, 0.6663, 0.9988], ["Ti", 0.4477, 0.4099, 0.07], ["Ti", 0.4431, 0.4081, 0.4813], ["O", 0.3226, 0.0217, 0.1019], ["In", 0.9291, 0.516, 0.505], ["O", 0.7781, 0.6227, 0.5074], ["O", 0.2457, 0.592, 0.9691], ["O", 0.8615, 0.5072, 0.0316], ["O", 0.8848, 0.0621, 0.3241], ["O", 0.7011, 0.878, 0.2657], ["In", 0.9233, 0.9804, 0.86], ["O", 0.6957, 0.6986, 0.0928], ["O", 0.214, 0.8047, 0.1397], ["O", 0.8976, 0.1114, 0.9896], ["In", 0.8799, 0.2542, 0.679], ["In", 0.3846, 0.2045, 0.2649], ["In", 0.8638, 0.8306, 0.3217], ["O", 0.3746, 0.4671, 0.2021], ["O", 0.893, 0.6487, 0.7691], ["O", 0.3043, 0.5313, 0.7609], ["O", 0.0498, 0.1137, 0.498], ["In", 0.4183, 0.6462, 0.287], ["O", 0.0701, 0.925, 0.9635], ["O", 0.0473, 0.6879, 0.0562], ["Ti", 0.1672, 0.166, 0.7844], ["In", 0.3003, 0.9492, 0.6931], ["O", 0.4568, 0.658, 0.867], ["O", 0.7794, 0.2791, 0.4726], ["O", 0.9932, 0.2866, 0.1434], ["Ti", 0.6169, 0.1614, 0.1536], ["O", 0.4139, 0.6717, 0.1023], ["In", 0.9337, 0.4663, 0.1975], ["O", 0.0512, 0.659, 0.5218], ["O", 0.8358, 0.0935, 0.5906], ["In", 0.7193, 0.8804, 0.0795], ["O", 0.2554, 0.1222, 0.6513], ["O", 0.2588, 0.043, 0.8523], ["O", 0.2255, 0.6272, 0.2971], ["Ti", 0.1289, 0.7253, 0.3927], ["In", 0.7093, 0.4362, 0.955], ["In", 0.4856, 0.4991, 0.7577], ["In", 0.9885, 0.5809, 0.9133], ["O", 0.143, 0.1799, 0.9759], ["O", 0.7023, 0.2723, 0.0489], ["O", 0.5112, 0.3011, 0.3664], ["Ti", 0.7594, 0.1696, 0.9349], ["O", 0.0114, 0.1278, 0.7532], ["In", 0.0273, 0.7542, 0.6769], ["Ti", 0.6249, 0.6163, 0.4914], ["O", 0.3448, 0.7688, 0.6842], ["O", 0.6738, 0.0568, 0.049], ["O", 0.2037, 0.3131, 0.765], ["O", 0.8495, 0.6425, 0.2653], ["O", 0.7856, 0.2997, 0.8344], ["O", 0.528, 0.4107, 0.909], ["O", 0.8991, 0.905, 0.1392], ["O", 0.1214, 0.9144, 0.6477], ["Ti", 0.1979, 0.0294, 0.0023], ["In", 0.2499, 0.9434, 0.2788], ["O", 0.5172, 0.0686, 0.2404], ["O", 0.1088, 0.0077, 0.167], ["O", 0.9017, 0.8905, 0.7073], ["O", 0.9572, 0.4035, 0.6358], ["O", 0.1227, 0.4859, 0.1429], ["Ti", 0.1998, 0.6366, 0.1084], ["O", 0.664, 0.8166, 0.7122], ["In", 0.2093, 0.1862, 0.4921], ["Ti", 0.7632, 0.7339, 0.8114], ["O", 0.8129, 0.8364, 0.9223], ["O", 0.2981, 0.8296, 0.9152], ["Ti", 0.5079, 0.7842, 0.6472], ["O", 0.4587, 0.3746, 0.6285], ["O", 0.223, 0.2749, 0.2002], ["O", 0.5577, 0.8324, 0.9981], ["O", 0.0383, 0.7883, 0.2788], ["Ti", 0.1356, 0.32, 0.0721], ["O", 0.7051, 0.1943, 0.2862], ["O", 0.5859, 0.5143, 0.0935], ["In", 0.9542, 0.106, 0.1651], ["O", 0.6186, 0.4535, 0.4758], ["Ti", 0.675, 0.3432, 0.3683], ["O", 0.1232, 0.6765, 0.8077], ["O", 0.3021, 0.3704, 0.99], ["O", 0.7377, 0.0662, 0.8126], ["O", 0.2192, 0.8411, 0.4283], ["O", 0.7511, 0.4328, 0.2597], ["Ti", 0.0461, 0.8439, 0.1081], ["In", 0.6793, 0.9928, 0.658], ["Ti", 0.2891, 0.699, 0.832], ["In", 0.396, 0.8573, 0.072], ["O", 0.6796, 0.6159, 0.8798], ["In", 0.2031, 0.4383, 0.3068], ["O", 0.304, 0.087, 0.3742], ["O", 0.2845, 0.3413, 0.4378], ["O", 0.4185, 0.5609, 0.4494], ["O", 0.5482, 0.7841, 0.4933], ["O", 0.6572, 0.0243, 0.4745], ["Ti", 0.2288, 0.4378, 0.8642], ["In", 0.5541, 0.923, 0.3579], ["O", 0.4152, 0.8418, 0.2699], ["O", 0.0215, 0.4583, 0.3577], ["Ti", 0.7082, 0.5955, 0.21], ["O", 0.5616, 0.6222, 0.6454], ["O", 0.9351, 0.885, 0.4793]]}, "structure_after_r2scan": {"lattice_angstrom": [[11.416, -0.092, -0.062], [-0.092, 11.503, 0.197], [-0.062, 0.197, 11.352]], "sites_fractional": [["O", 0.4857, 0.2685, 0.1261], ["Ti", 0.7811, 0.117, 0.428], ["O", 0.486, 0.9431, 0.6711], ["O", 0.6035, 0.6384, 0.3192], ["O", 0.0768, 0.4234, 0.9265], ["Ti", 0.9899, 0.9912, 0.5831], ["Ti", 0.5503, 0.6695, 0.9954], ["Ti", 0.4469, 0.4133, 0.0709], ["Ti", 0.4464, 0.4054, 0.4841], ["O", 0.3241, 0.0198, 0.1008], ["In", 0.9301, 0.517, 0.5039], ["O", 0.7826, 0.6284, 0.5032], ["O", 0.2436, 0.5957, 0.9644], ["O", 0.861, 0.5081, 0.0317], ["O", 0.879, 0.0526, 0.3288], ["O", 0.7029, 0.8731, 0.2676], ["In", 0.9214, 0.9853, 0.862], ["O", 0.6923, 0.7022, 0.0927], ["O", 0.2145, 0.8043, 0.13], ["O", 0.896, 0.1131, 0.9924], ["In", 0.8752, 0.2519, 0.6764], ["In", 0.3849, 0.2097, 0.2733], ["In", 0.8668, 0.8284, 0.3273], ["O", 0.3761, 0.467, 0.204], ["O", 0.8914, 0.653, 0.7675], ["O", 0.3035, 0.5312, 0.7556], ["O", 0.0448, 0.1186, 0.5], ["In", 0.4195, 0.6474, 0.2831], ["O", 0.0715, 0.932, 0.9656], ["O", 0.045, 0.6901, 0.0517], ["Ti", 0.168, 0.1674, 0.7826], ["In", 0.3025, 0.9447, 0.7169], ["O", 0.4569, 0.6564, 0.8605], ["O", 0.7785, 0.2748, 0.4834], ["O", 0.9892, 0.2852, 0.1486], ["Ti", 0.6176, 0.1658, 0.1575], ["O", 0.4126, 0.6739, 0.0957], ["In", 0.9331, 0.4643, 0.1995], ["O", 0.0549, 0.6557, 0.5214], ["O", 0.8345, 0.0878, 0.5936], ["In", 0.7177, 0.8831, 0.0799], ["O", 0.2602, 0.1201, 0.6576], ["O", 0.2571, 0.0529, 0.8647], ["O", 0.2269, 0.6252, 0.2926], ["Ti", 0.1349, 0.7194, 0.391], ["In", 0.7092, 0.4374, 0.9527], ["In", 0.4847, 0.4973, 0.7568], ["In", 0.9881, 0.5812, 0.9107], ["O", 0.136, 0.1896, 0.9775], ["O", 0.7017, 0.2741, 0.0482], ["O", 0.5158, 0.2978, 0.3755], ["Ti", 0.7575, 0.1708, 0.937], ["O", 0.0112, 0.1279, 0.7529], ["In", 0.0234, 0.7574, 0.6681], ["Ti", 0.6286, 0.6169, 0.4902], ["O", 0.3431, 0.7612, 0.6692], ["O", 0.6721, 0.0599, 0.0565], ["O", 0.2028, 0.3162, 0.7615], ["O", 0.8514, 0.6412, 0.2643], ["O", 0.7829, 0.301, 0.8331], ["O", 0.5277, 0.4102, 0.9107], ["O", 0.8999, 0.9053, 0.1401], ["O", 0.1253, 0.9174, 0.6506], ["Ti", 0.1903, 0.043, 0.0128], ["In", 0.2602, 0.9402, 0.2754], ["O", 0.5161, 0.0737, 0.2467], ["O", 0.1091, 0.0068, 0.1722], ["O", 0.9041, 0.892, 0.7125], ["O", 0.9517, 0.4053, 0.6401], ["O", 0.1214, 0.4863, 0.1411], ["Ti", 0.1982, 0.6379, 0.1028], ["O", 0.6652, 0.8156, 0.7071], ["In", 0.2111, 0.176, 0.493], ["Ti", 0.7656, 0.7393, 0.8115], ["O", 0.8116, 0.8399, 0.9243], ["O", 0.3077, 0.8337, 0.8855], ["Ti", 0.5053, 0.7792, 0.6431], ["O", 0.4579, 0.3709, 0.6337], ["O", 0.2219, 0.2756, 0.2015], ["O", 0.5567, 0.8353, 0.9901], ["O", 0.0408, 0.7868, 0.2787], ["Ti", 0.1296, 0.3224, 0.0751], ["O", 0.709, 0.1987, 0.2899], ["O", 0.5858, 0.5166, 0.0923], ["In", 0.9518, 0.1021, 0.1707], ["O", 0.6215, 0.4546, 0.4795], ["Ti", 0.677, 0.3426, 0.3762], ["O", 0.1231, 0.673, 0.7978], ["O", 0.301, 0.3741, 0.989], ["O", 0.7361, 0.0683, 0.8154], ["O", 0.2262, 0.8341, 0.4251], ["O", 0.7528, 0.4333, 0.2643], ["Ti", 0.0444, 0.8425, 0.108], ["In", 0.6718, 0.9945, 0.6636], ["Ti", 0.2883, 0.6923, 0.8164], ["In", 0.3908, 0.8588, 0.0546], ["O", 0.6803, 0.6197, 0.8803], ["In", 0.2053, 0.4368, 0.3077], ["O", 0.3028, 0.0824, 0.3749], ["O", 0.2912, 0.3312, 0.4336], ["O", 0.4164, 0.5554, 0.4471], ["O", 0.5474, 0.7826, 0.4891], ["O", 0.6542, 0.0233, 0.4752], ["Ti", 0.2245, 0.4365, 0.8607], ["In", 0.5559, 0.9216, 0.354], ["O", 0.4193, 0.8396, 0.2612], ["O", 0.0241, 0.4568, 0.3602], ["Ti", 0.7091, 0.5955, 0.2099], ["O", 0.5641, 0.6205, 0.6434], ["O", 0.9423, 0.8776, 0.487]]}, "run_times": ["r²SCAN and HSE06 on the channel's crystal in our DFT code (8 atoms): 8 s on 16 vCPUs (Intel Xeon).", "melt, quench and vibrations of the glass with PET-MAD, 6 runs (110 atoms): 2,303 to 4,123 s each on 4 vCPUs (AMD EPYC).", "r²SCAN relaxation of the glass in our DFT code, 6 runs (110 atoms): 194 to 642 s each on 16 vCPUs (AMD EPYC).", "levels of the glass in our DFT code, once with HSE06 and twice with dielectric-dependent PBE0, 6 runs (110 atoms): 297 to 494 s each on 16 vCPUs (AMD EPYC).", "melt and quench of the insulator on the channel with PET-MAD, 10 runs (279 atoms): 996 to 2,407 s each on 16 vCPUs (AMD EPYC, Intel Xeon).", "r²SCAN relaxation of the stack in our DFT code, 10 runs (375 atoms): 235 to 937 s each on 16 vCPUs (Intel Xeon)."]}